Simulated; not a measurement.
{"formula": "Sr5Ge2N6", "space_group": "C2/c", "property": "point defect", "of": {"defect": "Ge on N's site", "site": ["N", "8f", 0.2169, 0.0744, 0.4364]}, "method": {"name": "r²SCAN supercell at one k-point, searched from several starting structures in PBEsol, relaxed in VASP, given its energies by single points in our DFT code, corrected for its size, and set against HSE06's band edges", "program": "VASP 6.6.1 for the supercells' structures, with our DFT code for their energies, our DFT code for the band edges and the permittivity, and pydefect 0.10.1 for the correction", "known_error": "This sort of defect wasn't checked systematically, but donors' levels deeper than 0.1 eV were 0.4 eV from measured ones on average, and anion vacancies' 0.6 eV; formation energies were 0.5 eV off for Schottky and Frenkel pairs, nearly all in halides, and a like calculation of neutral oxygen vacancies was 0.8 eV off. All those tests but the oxygen vacancies' had VASP's energies for the supercells, and not our DFT code's. The cells weren't relaxed again in our DFT code, which would usually change the energies only slightly. A capture's relaxation and emission peak are more sensitive to that."}, "notes": ["The remaining notes are on the crystal's structure and ground state.", "The gap in r²SCAN is typically 20 to 30% too narrow, by our tests."], "caution": "Some of these results are doubtful; see the notes after them.", "values": {"host_band_gap_eV": 2.51, "stable_charges": null, "transition_levels": [{"charges": "+3/0", "above_valence_band_eV": null, "below_conduction_band_eV": null}, {"charges": "0/-1", "above_valence_band_eV": 1.65, "below_conduction_band_eV": 0.85}], "formation_energy_with_fermi_level_at_valence_band_top_eV": {"+3": null, "0": 2.5, "-1": 4.15}, "formation_energy_with_fermi_level_in_mid_gap_eV": null, "growth_for_these_energies": {"chemical_potentials_from_elements_at_0_K_eV": {"Ge": -1.06, "N": -0.76}, "in_equilibrium_with": ["solid Sr₂GeN₂ from the Materials Project", "solid Sr₃GeN₃ from OQMD"]}, "unpaired_electrons": {"+3": null, "0": 1, "-1": 0}, "capture_of_a_carrier": {"charge_before": -1, "captures": "hole", "zero_phonon_line_eV": 1.65, "relaxation_energy_eV": 0.52, "mean_phonon_energy_meV": 48, "huang_rhys_factor": 10.9, "classical_barrier_to_nonradiative_capture_eV": 0.62, "emission_peak_if_radiative_eV": 1.14, "emission_width_at_300_K_eV": 0.43}}, "structure": {"cell": {"a": 10.381, "b": 6.556, "c": 13.561, "beta": 100.17}, "sites": [["Sr", "4e", 0, 0.1215, 0.25], ["Sr", "8f", 0.0581, 0.2344, 0.9968], ["Sr", "8f", 0.1553, 0.4122, 0.7155], ["Ge", "8f", 0.223, 0.3746, 0.4239], ["N", "8f", 0.0564, 0.4613, 0.373], ["N", "8f", 0.1484, 0.0435, 0.6483], ["N", "8f", 0.2169, 0.0744, 0.4364]], "relaxed_in": "r²SCAN", "starting_structure": "a calculated one from the Materials Project"}, "ground_state": {"method": "r²SCAN", "program": "our DFT code", "energy_above_hull_meV_per_atom": 0, "magnetic_order": "none"}, "notes_on_the_results": {"notes": ["Charges from +3 to −1 were calculated, in a supercell of 78 atoms whose images lie 10.4 Å apart. There, at one mean-value k-point, away from Γ, VASP relaxed 20 defect structures with PBEsol, and then, with r²SCAN, the best at each charge that the defect held. A relaxation stops, often at its first step in the second functional, once it is predicted to gain under 4 meV more in the first or 8 meV in the second, and that gain is counted. One that runs out of steps may have up to 50 meV left. The size correction (after Kumagai and Oba) uses a static permittivity of 17 to 37 by axis. Of three sites it is on the one that is lowest at a charge of −1, by 1.22 and 1.72 eV in PBEsol. Its other charges were started only there, and on another site its levels may differ.", "Aligned by the mean electrostatic potential, HSE06's valence-band top lies 0.54 eV below r²SCAN's, and its conduction-band bottom 0.09 eV above r²SCAN's, whose gap is 1.87 eV with the supercell's settings. Unless it is said below, a deep level stays put while those edges move, so its depth changes by that edge's shift.", "The formation energies and levels are from single points in our DFT code with r²SCAN, at the same k-point, on the structures that VASP relaxed: the perfect cell's and the defect's at charges of +3, +2, +1, 0 and −1. The elements' energies are our DFT code's too, as the chemical potentials are. The structures, the spins, the orbitals that decide which states count and the relaxation that follows a capture are VASP's. So are r²SCAN's own gap and band edges above, and the energy by which the perfect crystal traps a carrier, which therefore compares only roughly with the energies here.", "A charge between +3 and 0 may be stable too.", "At a charge of −1, it has 2 Ge at 2.41 to 2.47 Å and 5 Sr at 2.93 to 3.36 Å, where N had 2 Ge at 1.92 to 1.98 Å and 4 Sr at 2.64 to 3.24 Å, and lies 0.6 Å off the site. At a charge of 0, with one unpaired electron and 51% of the atoms' spin on one Ge, it has 2 Ge at 2.46 to 2.53 Å and 5 Sr at 2.95 to 3.38 Å, where N had 2 Ge at 1.92 to 1.98 Å and 4 Sr at 2.64 to 3.24 Å, and lies 0.6 Å off the site. At a charge of +3, it has 2 N at 2.00 to 2.05 Å, where N had 2 Ge at 1.92 to 1.98 Å and 2 Sr at 2.64 to 2.82 Å (of which 2 Sr are now 2.98 to 3.57 Å away and 2 Ge are now 2.81 Å away), and lies 1.7 Å off the site, and 2 Sr atoms have moved 0.9 to 1.0 Å away from the defect's site.", "By these energies the crystal can't form from N₂ at 1000 K and 1 bar (−1.03 eV for N), so the growth that needs the least of that gas is taken, whether or not it is the best.", "At a charge of −1 the defect can capture a hole from the valence-band top, which frees 1.65 eV. The atoms then move, by 2.3 amu^½ Å in mass-weighted distance, and give 0.52 eV to phonons, so the emission peaks at 1.14 eV. Of that relaxation, 0.25 eV is the correction for the cell's size, mostly for the ions' polarisation beyond it. The motion and its forces are only those within the cell. By the forces that set off that motion, the phonons' mean energy is 48 meV, and so the Huang–Rhys factor is 11. That makes the band 0.37 eV wide at half its height in the cold, and 0.43 eV at 300 K. The two states' parabolas cross 0.62 eV up, which is the classical barrier to capture without light. Any error in HSE06's gap passes into these energies. Stiff modes rule the phonons' mean energy, so the Huang–Rhys factor is a lower bound. The hole is taken from its band's edge, though by this method it first traps itself in this crystal, by perhaps 0.21 eV, which would lower the zero-phonon line by as much. In our tests in GaN, this method's emission peaks were 0.15 to 0.9 eV too low.", "This method gives each carrier all of its band edge's move from r²SCAN to HSE06, or none of it, though a carrier may really take a part. Carriers that several atoms near the defect share are given none, which may leave the calculated state too low at a charge of +2 and +1. So the energy at a charge of +2 or +1 turns on that, and isn't settled.", "A separate search, for the crystal's doping limits, found this defect lower, with a formation energy at the valence-band top of −1.01 eV at a charge of +7, −1.37 eV at +6, −0.98 eV at +5 and −0.39 eV at +4 (for a charged state, that is VASP's energy plus the two codes' difference in this study), though perhaps on another site. So a stable charge or a level may be missing or wrong here.", "Only the nearest neighbours are listed, so longer bonds may be left out. HSE06 often makes so wide a gap too narrow, by a few tenths of an eV or, in the widest, by over 2 eV, so levels may lie further from one edge or both than is given, and one just inside the true gap may be missed. The edges' error also passes into the formation energies of charged states, and of those with a shallow or localised carrier.", "With two or more holes, this defect may have a lower structure than the search found, since the atoms around it can then bond or move in more ways than were tried. So the values that this is likeliest to change aren't given, and the others are for the structures that were found."]}, "run_times": {"this_property": ["Our DFT code, r²SCAN single point, 7 runs: from 15 s (78 atoms, 1 k-point) to 5.6 min (78 atoms, 1 k-point, spin-polarised, charged cell) on 4 vCPUs, summing to 11 min.", "Our DFT code, HSE06 single point with band energies (26 atoms, 30 k-points, bands at 3 k-points): 4.0 min on 16 vCPUs (AMD EPYC).", "Our DFT code, r²SCAN single point with band energies (26 atoms, 50 k-points, bands at 4 k-points): 26 s on 16 vCPUs (Intel Xeon).", "Our DFT code, r²SCAN DFPT Γ-point phonons, permittivity and Born charges with their ground state (26 atoms, 32 k-points, further k-points of its own for the field's response): 2.4 min on 16 vCPUs (AMD EPYC).", "Our DFT code, r²SCAN DFPT Γ-point phonons with their ground state (26 atoms, 147 k-points): 4.1 min on 16 vCPUs (AMD EPYC).", "pydefect, finite-size charge corrections, 24 runs: 2 to 4 s each on 4 vCPUs (AMD EPYC), summing to 65 s.", "Its runs, timed or not, include those on the perfect crystal, and any on an element, but not those behind its hull of competing phases."]}}